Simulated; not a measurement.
{"material": "amorphous As₁₉P₁₅Sb₁₀Te₅₆", "family": "selector and phase-change alloys", "design": {"base": "Te", "second": "Sb", "second_percent": 10, "third": "P", "third_percent": 15, "fourth": "As", "fourth_percent": 19}, "nominal_atomic_percent": {"As": 19.0, "P": 15.0, "Sb": 10.0, "Te": 56.0}, "method": "One cell of this glass, which learned potentials quenched from the melt and DFT then relaxed. One cell's values scatter about the glass's. The melts were cooled under a load, which was chosen to bring six trial glasses near their measured densities. So fast a quench leaves more disorder than a real glass has, and the composition may really crystallise or unmix. VASP then calculated the cells in r²SCAN+rVV10 at one k-point, without spin. A cell counts as relaxed if no force is over 0.15 eV/Å. A learned potential proposes how the ions follow a strain or a field, and directions in which it slides are pinned. That can leave one cell's modulus a fifth too high. The moduli are Voigt's averages, an upper bound. Neighbours are counted within 0.4 Å of the sum of their covalent radii but not across four-membered rings, and their means are over the atoms. The mean bond length averages each kind of bond's median. The formation energy is from the elements' crystals and molecules, whose runs had their own cutoff and k-meshes, with no correction. The electrons' responses are plain r²SCAN's. The spectrum is of independent electrons on a finer mesh, with the empty bands raised by HSE06's shift. Tauc's line is fitted where α is 100,000 to 400,000 per cm. The index is at 1550 nm, from that spectrum alone. The index leaves out the defects' absorption, below the Tauc gap or under 0.25 eV in r²SCAN. A nearly gapless cell's index can be a fifth from the others'.", "check_against_measurements": {"summary": "Against measurements on chalcogenide films and glasses, this method's mean error, and its root-mean-square error in a change, were: density 3% low and 4% (32 cases, and 1 with no value); Young's modulus 14% low and 20% (32 cases); index 7% high and 11% (18 cases); dielectric constant κ 4% high and 24% (8 cases, and 2 with no value); Tauc gap 22% low and 29% (27 cases). Over amorphous materials of all sorts, they were 1% high and 2% for 50 bond lengths, and 1% high and 13% for 53 coordination numbers. Between like materials the Tauc gap did no better than predicting no change. There were too few cases to judge dielectric constant κ. No formation energy or thermal conductivity was compared.", "properties": {"density": {"bar": "met", "least_change_taken_as_resolved": "10%"}, "Young's modulus": {"bar": "missed, with an error in a change of 20%, against a bar of 13% and 44% for predicting no change", "least_change_taken_as_resolved": "22%"}, "refractive index": {"bar": "missed, with an error in a change of 11%, against a bar of 3.5% and 22% for predicting no change", "least_change_taken_as_resolved": "13%"}, "mean bond length": {"bar": "missed, with an error in a change of 2.7% among films, against a bar of 2% and 22% for predicting no change", "least_change_taken_as_resolved": "4%"}, "mean coordination number": {"bar": "missed, with an error in a change of 13% (15% among films), against a bar of 10% and 69% for predicting no change", "least_change_taken_as_resolved": "17%"}}, "failed": {"Tauc gap, between like materials": "an error in a change of 29%, against a bar of 9% and 24% for predicting no change"}}, "atoms_in_the_cell": {"As": 19, "P": 15, "Sb": 10, "Te": 56}, "density_g_per_cm3": 5.273, "youngs_modulus_gpa": 18.665, "mean_coordination": 2.62, "mean_bond_length_angstrom": 2.689, "formation_energy_ev_per_atom": 0.101, "static_dielectric_constant": 31.015, "refractive_index": 4.614, "tauc_gap_ev": 0.712, "bulk_modulus_gpa": 14.309, "shear_modulus_gpa": 7.276, "electronic_dielectric_constant": 17.381, "hse06_gap_between_levels_at_gamma_ev": 1.033, "failures": [], "structure_from_the_learned_potential": {"cubic_cell_side_angstrom": 14.435, "positions_angstrom": {"As": [[4.986, 5.357, 13.084], [3.908, 2.827, 6.089], [2.09, 3.505, 1.648], [4.533, 3.847, 1.991], [4.435, 6.133, 0.971], [10.163, 10.935, 10.991], [2.669, 2.468, 13.85], [12.581, 13.079, 9.788], [7.865, 3.757, 0.148], [10.944, 2.503, 10.644], [0.412, 11.876, 3.141], [9.169, 1.278, 13.74], [14.241, 13.248, 5.121], [12.094, 6.316, 9.676], [10.795, 4.406, 14.082], [1.726, 0.446, 10.836], [11.317, 2.226, 13.068], [2.696, 4.546, 12.518], [5.418, 11.372, 8.596]], "P": [[7.955, 13.841, 5.243], [6.537, 7.22, 8.817], [5.896, 0.461, 7.789], [5.824, 8.361, 7.033], [5.795, 1.442, 5.798], [9.339, 0.888, 7.689], [7.51, 2.828, 6.071], [13.199, 2.184, 9.979], [7.79, 13.706, 7.489], [9.028, 1.358, 5.304], [13.049, 0.581, 8.452], [7.944, 2.525, 8.252], [13.971, 0.842, 11.573], [4.098, 9.472, 8.009], [5.772, 3.215, 13.642]], "Sb": [[9.625, 4.566, 8.616], [10.958, 5.129, 3.968], [14.124, 5.319, 11.057], [13.339, 9.012, 9.415], [10.86, 7.596, 12.155], [7.254, 8.854, 12.282], [7.52, 12.078, 14.352], [9.947, 1.055, 1.89], [3.366, 12.026, 0.31], [2.835, 6.603, 7.961]], "Te": [[9.626, 9.393, 14.135], [3.912, 11.78, 11.411], [3.221, 8.632, 13.322], [1.043, 13.935, 1.605], [10.024, 12.497, 4.711], [11.384, 3.345, 6.783], [7.977, 6.429, 0.409], [4.284, 13.095, 6.997], [4.949, 4.752, 4.501], [1.273, 4.248, 8.453], [13.383, 8.233, 3.604], [10.007, 0.098, 10.213], [10.87, 11.514, 8.466], [12.961, 5.967, 13.708], [3.215, 3.175, 10.286], [1.355, 9.918, 0.48], [14.326, 2.462, 5.246], [0.529, 8.057, 6.766], [1.168, 12.271, 11.622], [8.488, 6.252, 6.58], [2.592, 6.287, 5.078], [13.376, 11.115, 6.22], [5.625, 0.353, 2.626], [2.977, 10.209, 5.757], [12.802, 13.678, 0.481], [1.09, 7.8, 10.821], [8.793, 9.202, 3.604], [6.617, 2.704, 11.328], [7.376, 10.348, 7.054], [5.355, 9.785, 0.429], [7.527, 6.799, 3.231], [0.392, 11.571, 8.798], [4.525, 8.906, 3.907], [3.831, 12.64, 3.104], [4.926, 8.209, 10.502], [11.347, 7.272, 2.012], [10.858, 7.564, 5.867], [10.106, 13.197, 13.498], [12.039, 0.156, 4.64], [7.795, 2.792, 2.636], [12.561, 11.274, 1.982], [13.846, 5.229, 4.073], [5.319, 0.092, 11.163], [12.579, 10.103, 11.941], [9.119, 8.687, 10.01], [13.199, 5.8, 7.236], [11.919, 3.062, 1.933], [8.917, 5.391, 11.982], [5.501, 5.038, 8.171], [2.394, 1.448, 4.455], [1.127, 0.431, 8.26], [6.424, 10.944, 3.408], [7.088, 11.613, 11.602], [1.802, 6.047, 0.949], [5.747, 14.369, 14.187], [0.027, 2.252, 13.608]]}}, "structure_relaxed_by_dft": {"cubic_cell_side_angstrom": 14.779, "positions_angstrom": {"As": [[4.927, 5.693, 13.61], [4.09, 2.734, 6.114], [1.971, 3.664, 1.659], [4.435, 3.854, 2.015], [4.322, 6.262, 1.193], [10.576, 11.326, 11.07], [2.565, 2.699, 14.144], [13.213, 13.288, 9.803], [7.89, 4.032, 0.18], [11.127, 2.409, 10.928], [0.278, 12.267, 3.019], [9.384, 1.303, 14.086], [14.732, 13.433, 5.185], [12.524, 6.58, 9.895], [10.626, 4.682, 14.103], [1.656, 0.508, 11.135], [11.46, 2.444, 13.396], [2.687, 4.851, 12.922], [5.705, 11.694, 9.004]], "P": [[8.604, 14.422, 5.525], [6.843, 7.236, 9.266], [6.051, 0.311, 7.755], [6.282, 8.516, 7.525], [6.019, 1.374, 5.799], [9.413, 0.906, 8.399], [7.602, 2.848, 6.292], [13.405, 2.082, 10.378], [8.074, 14.112, 7.651], [9.137, 1.726, 5.181], [13.415, 0.659, 8.667], [8.027, 2.649, 8.476], [14.23, 0.753, 11.956], [4.547, 9.651, 8.536], [5.731, 3.535, 14.073]], "Sb": [[9.981, 4.38, 8.51], [11.325, 4.982, 3.835], [14.649, 5.67, 11.274], [13.692, 9.031, 9.518], [11.12, 7.75, 12.295], [7.556, 9.128, 12.747], [7.323, 12.533, 0.103], [10.156, 1.195, 1.877], [2.614, 12.936, 0.077], [3.076, 6.779, 8.059]], "Te": [[9.896, 9.488, 14.321], [4.269, 12.072, 11.537], [3.571, 9.114, 14.003], [0.735, 14.491, 1.654], [10.472, 13.053, 4.501], [11.166, 2.989, 6.227], [7.413, 6.489, 1.045], [4.481, 13.145, 7.193], [4.956, 4.698, 4.517], [1.449, 4.564, 8.826], [13.727, 8.092, 3.857], [9.707, 0.207, 10.789], [11.279, 11.986, 8.591], [12.97, 6.044, 13.944], [3.653, 3.789, 10.689], [1.54, 10.276, 0.659], [0.276, 2.269, 5.335], [0.785, 8.389, 6.529], [1.412, 12.654, 11.467], [8.85, 6.548, 6.996], [2.598, 6.41, 5.272], [13.684, 11.33, 6.242], [5.955, 14.035, 2.679], [2.383, 10.485, 5.42], [12.796, 14.048, 0.35], [1.18, 8.198, 11.055], [9.511, 8.828, 3.526], [6.486, 2.944, 11.764], [7.901, 10.463, 7.35], [5.919, 9.899, 0.571], [8.004, 6.499, 3.845], [0.446, 11.944, 8.66], [4.72, 9.063, 4.64], [3.857, 12.275, 2.537], [5.005, 8.409, 10.678], [11.61, 7.7, 1.979], [11.463, 7.529, 6.026], [10.211, 13.562, 13.887], [12.651, 0.137, 4.626], [7.962, 2.853, 2.539], [12.623, 11.798, 2.029], [14.182, 5.167, 4.209], [5.375, 0.149, 11.572], [12.899, 10.305, 11.927], [9.372, 9.109, 10.217], [13.405, 5.869, 7.423], [12.265, 3.073, 1.93], [9.139, 5.588, 12.077], [5.662, 5.332, 8.086], [2.685, 1.296, 4.415], [1.113, 0.852, 8.541], [6.765, 10.919, 4.749], [7.289, 11.838, 12.009], [1.593, 6.186, 1.029], [5.611, 14.728, 14.472], [14.709, 2.408, 13.824]]}}, "run_times": ["melt and quench on a learned NEP in LAMMPS, and an anneal on PET-MAD-S 1.6, 6 runs (100 atoms): 841 to 1,252 s each on 4 vCPUs (AMD EPYC).", "r²SCAN+rVV10 relaxation in VASP, 6 runs (100 atoms): 1,027 to 2,634 s each on 16 vCPUs (AMD EPYC).", "r²SCAN response to a field in VASP, with no result, 2 runs: 106 to 112 s each on 16 vCPUs (AMD EPYC).", "r²SCAN+rVV10 elastic constants in VASP, 6 runs (100 atoms): 1,268 to 1,804 s each on 16 vCPUs (AMD EPYC, Intel Xeon).", "HSE06 levels in VASP, 4 runs (100 atoms): 197 to 233 s each on 16 vCPUs (AMD EPYC, Intel Xeon).", "r²SCAN optical spectrum in VASP, 4 runs (100 atoms): 776 to 1,381 s each on 16 vCPUs (AMD EPYC).", "r²SCAN response to a field in VASP, 2 runs (100 atoms): 2,810 to 6,985 s each on 16 vCPUs (AMD EPYC).", "r²SCAN+rVV10 force constants in VASP, 2 runs (100 atoms): 630 to 753 s each on 16 vCPUs (AMD EPYC, Intel Xeon)."]}